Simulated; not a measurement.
{"formula": "GaAl3P4", "space_group": "P-43m", "property": "phonon-limited carrier mobility", "of": {"carriers": "electrons"}, "method": {"name": "Iterated Boltzmann equation with all phonons and electron–phonon matrix elements in PBEsol at the structure given, dipoles and quadrupoles included, on bands that our own script fitted to HSE06's, without spin–orbit coupling", "program": "ABINIT 10.8.3, and our DFT code for HSE06's bands", "known_error": "It leaves out defects, dopants and two-phonon scattering, and in our tests on ten mobilities it gave 0.7 to 3.2 times the measured value, and typically 1.7 times."}, "notes": ["The mobility is the ordered model's. Order can split the bands' edges, and scattering by disorder is left out, so the disordered alloy's may be several times lower.", "The remaining notes are on the crystal's structure and ground state.", "The gap in r²SCAN is typically 20 to 30% too narrow, by our tests."], "values": {"drift_mobility_300K_cm2_per_V_s": 310, "weighted_mobility_300K_cm2_per_V_s": 350, "diffusion_coefficient_300K_cm2_per_s": 8.0, "momentum_relaxation_time_300K_fs": 81, "acoustic_branches_share_of_resistance_to_nearest_5_percent": 25, "conductivity_mass_300K_in_electron_masses": 0.46, "density_of_states_mass_of_all_valleys_300K_in_electron_masses": 1.1, "effective_density_of_states_300K_1e19_per_cm3": 2.9, "modelled_seebeck_coefficient_at_1e18_per_cm3_300K_microvolt_per_K": -440, "modelled_highest_power_factor_300K_microwatt_per_cm_K2": 30, "electronic_permittivity": 7.8, "static_permittivity": 10.0, "highest_phonon_energy_meV": 60}, "structure": {"cell": {"a": 5.474}, "sites": [["Ga", "1a", 0, 0, 0], ["Al", "3c", 0, 0.5, 0.5], ["P", "4e", 0.2502, 0.2502, 0.2502]], "relaxed_in": "r²SCAN", "starting_structure": "an ordered model of a disordered alloy, made by putting other elements into a structure from the Materials Project or the Crystallography Open Database and relaxing it with the learned potential PET-OMat"}, "ground_state": {"method": "r²SCAN", "program": "our DFT code", "energy_above_hull_meV_per_atom": 3, "magnetic_order": "none"}, "notes_on_the_results": {"notes": ["The electrons lie in six valleys near k = (0.05, 0, 0) in the cell's reciprocal vectors. The band's next minimum is 0.31 eV further from the gap, in one valley at R. The valleys' places and number are PBEsol's. The band nearest the gap holds 72% of the electrons, and the next bands hold the rest.", "The permittivities are PBEsol's, with its gap widened by 0.81 eV, as much as HSE06 widens it between PBEsol's edges. 1/ε∞ − 1/ε₀, together with the polar phonons' energy, sets how strongly those of long wavelength scatter. At shorter wavelengths the scattering keeps more of PBEsol's own screening.", "The Seebeck coefficient and the power factor are from a model with these carriers alone, in which the conductivity is a power of the energy, fitted to the Boltzmann equation's solution. The power factor is the highest within the doping that the model covers, at about 2 × 10¹⁹ per cm³. The model leaves out scattering by dopants, screening by their carriers, and phonon drag. In our tests on 19 samples of seven crystals, within the doping that it covers, the model gave 0.3 to 1.4 times the measured Seebeck coefficients, and typically 0.8 times. It gave 1.2 to 6 times four measured power factors.", "With PBEsol's own bands (conductivity mass 0.54 mₑ) and electronic permittivity (8.9), the mobility would be about 0.87 times as high. With a third as many wavevectors for the carriers, the mobility changes by under 2%."]}, "run_times": {"this_property": ["ABINIT, PBEsol search for band valleys with its ground state (8 atoms): 4.0 min on 32 vCPUs (AMD EPYC).", "ABINIT, PBEsol DFPT electron–phonon coupling with its ground state and iterative Boltzmann mobilities (8 atoms, 3×3×3 q-mesh, k-meshes up to 48×48×48 near the band edge): 36 min on 60 vCPUs (Intel Xeon)."]}}